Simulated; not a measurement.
{"material": "amorphous As₃₃S₃₉Se₂₈", "nominal_atomic_percent": {"As": 33.0, "S": 39.0, "Se": 28.0}, "how_its_cells_were_made": "A learned potential (a NEP) cooled 6 melts of about 100 atoms (starting temperature 1200 K) at 0.7 K/ps, under 0.3 GPa, and another, PET-MAD, annealed them. VASP, in r²SCAN+rVV10 without spin, then relaxed each glass's atoms and volume at 0 K. The melts were cooled under a load, which was chosen to bring six trial glasses near their measured densities. So fast a quench leaves more disorder than a real glass has, and the composition may really crystallise or unmix.", "cell": "Number 6 of 6. One cell's values scatter about the glass's.", "atoms_in_the_cell": {"As": 34, "S": 40, "Se": 29}, "structure": {"method": "A learned potential's quench, last relaxed in r²SCAN+rVV10 by our DFT code.", "cubic_cell_side_angstrom": 14.317, "positions_angstrom": {"As": [[2.15, 11.04, 10.01], [0.87, 0.96, 13.17], [4.64, 6.13, 0.4], [8.5, 1.58, 9.2], [5.35, 6.15, 3.65], [13.57, 9.99, 13.16], [4.88, 12.42, 0.17], [13.36, 3.22, 5.22], [10.83, 11.14, 4.01], [11.5, 4.58, 8.5], [10.88, 8.66, 1.42], [6.03, 3.67, 10.22], [13.38, 9.94, 6.39], [4.8, 3.0, 14.19], [5.61, 9.19, 1.36], [3.3, 13.35, 3.34], [12.39, 6.46, 13.0], [7.91, 6.74, 9.1], [8.18, 7.65, 3.14], [11.76, 12.63, 11.69], [4.35, 0.43, 8.94], [1.76, 10.22, 3.79], [9.14, 3.0, 6.05], [5.66, 11.75, 7.78], [5.05, 10.07, 10.79], [9.69, 3.53, 2.78], [2.4, 6.1, 4.61], [7.73, 1.37, 0.24], [0.09, 12.74, 0.49], [10.61, 12.53, 8.59], [2.38, 2.08, 11.54], [8.69, 9.87, 9.96], [12.9, 3.39, 14.05], [0.68, 1.46, 2.4]], "S": [[3.99, 4.77, 12.99], [1.08, 3.42, 6.22], [14.17, 3.46, 3.1], [6.75, 12.38, 1.53], [2.3, 6.47, 10.14], [13.09, 0.96, 5.68], [11.45, 10.45, 12.39], [3.9, 10.65, 1.23], [6.84, 1.34, 2.33], [3.27, 10.88, 11.98], [3.69, 9.62, 9.07], [10.01, 4.66, 10.23], [1.46, 2.48, 0.46], [1.22, 12.44, 3.63], [10.24, 10.29, 8.38], [9.21, 7.71, 0.12], [12.4, 13.88, 0.46], [3.91, 13.21, 7.37], [12.22, 6.75, 8.73], [14.07, 9.29, 4.34], [9.72, 12.92, 10.7], [5.99, 12.08, 9.98], [10.12, 1.65, 7.59], [3.95, 7.73, 4.52], [8.69, 10.71, 4.76], [0.21, 12.03, 12.63], [10.28, 13.15, 3.16], [10.37, 2.05, 4.38], [0.61, 2.29, 7.85], [11.1, 4.67, 13.54], [7.03, 3.36, 13.76], [14.02, 6.3, 7.84], [3.52, 13.93, 1.13], [7.1, 8.84, 8.64], [0.41, 0.5, 6.86], [7.39, 3.39, 8.44], [2.78, 7.31, 0.97], [7.32, 10.62, 0.66], [4.16, 2.14, 7.46], [2.55, 10.14, 5.93]], "Se": [[8.24, 6.08, 1.26], [0.32, 9.42, 10.28], [1.02, 11.27, 7.01], [12.13, 11.98, 5.9], [7.38, 6.3, 4.96], [9.51, 7.69, 10.63], [9.9, 2.6, 10.94], [7.55, 13.18, 7.23], [1.36, 7.8, 11.62], [2.19, 0.2, 10.06], [12.87, 12.49, 9.54], [9.95, 1.98, 0.94], [0.73, 5.12, 9.43], [5.57, 8.03, 13.55], [12.84, 7.35, 0.9], [1.72, 5.84, 2.2], [4.17, 4.44, 4.83], [4.45, 1.28, 12.51], [7.52, 12.57, 4.95], [13.68, 10.58, 1.21], [7.25, 3.35, 3.1], [2.61, 1.29, 3.83], [12.25, 14.0, 2.67], [10.54, 7.54, 3.55], [3.99, 3.83, 8.86], [13.21, 1.91, 12.11], [10.22, 5.14, 6.53], [0.08, 5.15, 13.3], [6.23, 6.02, 10.7]]}}, "density": {"method": "The volume that VASP's r²SCAN+rVV10 gave after the learned potential's quench.", "known_error": "It was about 4% under the measured density in 32 chalcogenide glasses and films.", "g_per_cm3": 3.46}, "thermal_conductivity": {"method": "Calculated by the harmonic theory of Allen and Feldman, in r²SCAN+rVV10 without spin, by our plane-wave PAW DFT code. That relaxed the cell's atoms again at its volume, to 0.003 eV/Å, and found its force constants by perturbation theory, at 300 eV and Γ. They were interpolated to 4×4×4 wavevectors, with the long-ranged forces of the Born charges. A mode's diffusivity sums its couplings to the others by the heat flux, and we gave that sum's delta function a Gaussian's standard deviation of 0.49 meV, which is four spacings of the lower half of the modes. The modes have Bose–Einstein statistics, and the structure is frozen at every temperature. Anharmonicity, the long free paths of sound waves, any electrons' heat and a film's interfaces are left out.", "known_error": "It usually reads low, and it failed its check on changes. For about 35 chalcogenide glasses and films at room temperature, it gave a median of about 0.75 of the measured value, and 0.6 to 1.15 for eight in ten. Most bulk selenides read about 0.7, as did Ge₂Sb₂Te₅, the best-measured film, while one laboratory's films and two Te-rich glasses mostly read high. It followed the changes among bulk Ge–Ga–Se glasses, but among like tellurides it did worse than assuming none. Other temperatures are unchecked, and many such glasses soften or crystallise below 600 K.", "at_300_k_w_per_m_k": 0.145, "along_x_y_and_z_at_300_k_w_per_m_k": [0.16, 0.141, 0.133], "by_temperature_w_per_m_k": {"100 K": 0.129, "150 K": 0.138, "200 K": 0.141, "250 K": 0.143, "300 K": 0.145, "400 K": 0.146, "500 K": 0.147, "600 K": 0.147}}, "dielectric_response": {"method": "Perturbation theory in r²SCAN+rVV10 by our DFT code, on one shifted k-point, with the ions' part from the harmonic modes at Γ. One soft mode can dominate that part in a cell.", "known_error": "These weren't checked against measurements, and defect levels in a quenched cell's gap can inflate them. In 99 chalcogenide cells the electronic constant was a median 6% above that of a method in VASP, and the static one 9%.", "electronic_dielectric_constant": 6.28, "static_dielectric_constant": 8.24, "mean_born_charges_e": {"As": 1.74, "S": -0.99, "Se": -0.67}}, "run_times": ["r²SCAN+rVV10 relaxation, perturbation theory with a field and Allen–Feldman sums in our DFT code (103 atoms): 821 s on 16 vCPUs (AMD EPYC)."]}